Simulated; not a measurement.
{"step": "Ti(N(CH3)2)2Cl2* + AlH3* → Ti(N(CH3)2)2Cl* + AlH3Cl*", "face": "γ-TiAl(110)", "about": "Part of a network of reactions for the thermal atomic layer deposition of TiAl on itself. The slab was cut from the crystal at rev-vdW-DF2's lattice (a = 2.808, c = 4.064 Å), and is 8.4 Å thick, with its lowest 57% of atoms held and Al outermost. Its indices are those of the usual four-atom cell, whose a is √2 times that one. In rev-vdW-DF2 it had the lowest surface energy, by only 1 to 3%, of 8 endings of 5 low-index faces that aren't polar, each in its smallest cell, at chemical potentials midway between those of the film's equilibria with its two neighbouring solids. In rev-vdW-DF2's tests of this slab with Cl, CO and an adatom, a finer k-mesh than the energies' moved an energy of adsorption by up to 0.02 eV (1.3%), a wider cell (where the site was the same) by 0.02 eV (1.4%), and more held layers by 0.09 eV (6.0%), where the percentages are of those energies' mean size. The film is taken to be this form of the crystal, though it may grow in another, or be amorphous. The clean slab has no moment in rev-vdW-DF2, but r²SCAN+rVV10 has a magnetic state that is 5 meV an atom lower, which isn't used.", "method": "Plane-wave PAW DFT in our DFT code. rev-vdW-DF2 made the structures and vibrations, from starts that learned potentials proposed, and r²SCAN+rVV10, optB88-vdW and RPBE are single points on those structures. optB88-vdW is close kin to rev-vdW-DF2, so their agreement shows little, and RPBE has no dispersion, so it binds large fragments too weakly. A star marks what is adsorbed. Each fragment is alone in its cell on a clean face, where a film that grows is crowded and rough. Energies are electronic, with no zero-point energy unless they say so. The slab is Al64Ti48, with its lowest 64 atoms held, in a cell of 1.83 nm² by 25 Å, with a dipole correction. Its k-mesh is 2×2 shifted for structures and 2×2 shifted for energies, which are extrapolated from a Gaussian smearing of 0.2 eV. Each energy had a search for lower electronic states. rev-vdW-DF2's also tested for a magnet, and the other methods have spin only where it found one. Wavenumbers are with the slab held still, so by the reduced mass the stretch of a bond to one of its atoms is too low, by up to about half where that atom is much the lighter. Reactants and products are each at their lowest found, and apart, from runs that aren't among those timed here. For a metal complex that any cycle doses, a whole silane, H2, O2, O3 and N2O, that is only among the forms in which it lands from the gas. Atoms count as bonded within 1.22 times the sum of their covalent radii plus 0.1 Å, and hollows of different stacking aren't told apart.", "search": "The learned potential PET-MAD began 36 scans and 80 guesses with the bonds half made, and refined the lowest, which it also tried at 24 other places. Another learned potential climbed from 32 copies of the lowest tops. DFT tried 3 of the lowest paths, and a lower one may exist. Moves between sites and conformers are taken to be faster than the step. One calculator jumped between all these structures, which is the likely cause of any warning on its trajectory's energy.", "known_errors": ["Against 15 barriers of small molecules on Ru, Rh, Ir and NiAl, derived from measurements (three are those of functionals that match molecular beams, one of them RPBE), the mean absolute error was 0.41 eV (46% of the mean size) in rev-vdW-DF2, 0.50 (55%) in r²SCAN+rVV10, 0.35 (39%) in optB88-vdW and 0.16 (18%) in RPBE. On average rev-vdW-DF2 put the 7 from the gas 0.56 eV (77%) too low, the 5 splittings on the surface 0.29 eV (31%) too low and the 3 recombinations 0.28 eV (22%) too high. In rev-vdW-DF2, 29 differences between them of over 0.2 eV (0.87 on average) were 58% off, and 86% had the right sign. So rev-vdW-DF2 missed our pass mark (0.2 eV and 25%, with differences under 50% off and 85% right in sign). RPBE met it. Trends between faces are barely tested. No measured case had a halogen, a precursor or a large ligand, or was on Mo or a silicide.", "In all 26 whole reactions that were checked against tabulated enthalpies (of metal halides, carbonyls and RuO₄), all four methods put the way from the gaseous precursor to the film too far uphill, by a mean 1.6 to 1.9 eV a molecule (47% to 57% of the mean size). Their spread doesn't show this error, and how it's shared among the steps is unknown.", "A random 162 steps were searched again on PET-MAD alone, about three times as hard and from another seed. In rev-vdW-DF2 its top was over 0.1 eV lower (about 14% of a typical barrier) in 24, and that much higher in 11. Only 10 of the lower ones were converged saddles that lead to the products, and those were at most 0.5 eV lower.", "As a test of the program alone, VASP made r²SCAN+rVV10 single points on the same structures for 1099 steps of smaller fragments without spin. Its barriers differed from our DFT code's by a mean 0.004 eV (0.6% of their mean size), and by at most 0.03."], "outcome": "The top is a saddle that was converged on DFT's forces, with a negative curvature along its mode. DFT relaxations from its two sides gave the structures before and after it. Those could stop at 0.05 eV/Å, so either may be a shelf and no true minimum.", "top_above_the_reactants_eV": {"rev-vdW-DF2": 0.91, "r²SCAN+rVV10": 0.93, "optB88-vdW": 0.88, "RPBE": 0.95, "range": "0.07 eV, 8% of their mean size (0.05 eV without RPBE)"}, "reaction_energy_eV": {"rev-vdW-DF2": -0.34, "r²SCAN+rVV10": -0.4, "optB88-vdW": -0.35, "RPBE": -0.66, "range": "0.32 eV, 73% of their mean size (0.06 eV without RPBE)", "signs": "agree"}, "rates": {"about": "By transition-state theory, at kT/h over the highest in free energy of the top and the two sides, with no tunnelling, diffusion or count of equivalent paths. Where two fragments meet, a constant is per site, and is to be multiplied by both coverages. The adsorbate's atoms vibrate harmonically on a rigid slab, with imaginary modes and those under 50 cm⁻¹ raised to that, which understates the entropy of what is loosely bound.", "°C": [200, 300, 400], "forward": {"rev-vdW-DF2_zero_point_change_to_the_top_eV": 0.04, "rev-vdW-DF2_prefactor_over_the_top_at_300_°C_per_s": "6.7e+12", "log10_rate_constant_per_s": {"rev-vdW-DF2": [2.7, 4.5, 5.7], "r²SCAN+rVV10": [2.5, 4.3, 5.6], "optB88-vdW": [3.0, 4.7, 5.9], "RPBE": [2.3, 4.1, 5.4], "range": [0.7, 0.6, 0.5], "range_without_RPBE": [0.5, 0.4, 0.3]}}, "backward": {"rev-vdW-DF2_zero_point_change_to_the_top_eV": 0.05, "rev-vdW-DF2_prefactor_over_the_top_at_300_°C_per_s": "2.0e+11", "log10_rate_constant_per_s": {"rev-vdW-DF2": [-2.4, -0.1, 1.6], "r²SCAN+rVV10": [-3.4, -0.8, 1.0], "optB88-vdW": [-2.4, 0.0, 1.7], "RPBE": [-6.3, -3.3, -1.1], "range": [3.9, 3.3, 2.8], "range_without_RPBE": [1.0, 0.8, 0.7]}}}, "in_rev-vdW-DF2": {"apart": {"Ti(N(CH3)2)2Cl2*": "Ti to 4 Al and 1 Ti; N to 1 Al (×2); Cl to 1 Al (×2)", "AlH3*": "Al to 2 Al and 2 Ti; H to 1 Al; H to 1 Al and 1 Ti", "AlH3Cl*": "Al to 4 Al and 1 Ti; H to 2 Ti; H to 1 Al (×2)", "Ti(N(CH3)2)2Cl*": "Ti to 4 Al and 1 Ti; N to 1 Al (×2)"}, "along_the_path": {"before": {"eV_against_the_top_on_the_structures_mesh": -0.95, "parting_Ti1–Cl21_Å": 2.38, "forming_Cl21–Al22_Å": 3.84, "bonded": "Ti to 4 Al and 1 Ti; N to 1 Al (×2); Cl to 1 Al (×2); Al to 2 Al and 2 Ti; H to 1 Al and 1 Ti; H to 1 Al"}, "top": {"eV_against_the_top_on_the_structures_mesh": 0.0, "parting_Ti1–Cl21_Å": 3.45, "forming_Cl21–Al22_Å": 2.4, "bonded": "Ti to 4 Al and 1 Ti; N to 1 Al (×2); Cl to 1 Al (×2); Al to 2 Al and 1 Ti; H to 2 Al and 1 Ti; H to 1 Al"}, "after": {"eV_against_the_top_on_the_structures_mesh": -1.18, "parting_Ti1–Cl21_Å": 5.45, "forming_Cl21–Al22_Å": 2.17, "bonded": "Ti to 4 Al and 1 Ti; N to 1 Al (×2); Cl to 1 Al; Al to 2 Al and 1 Ti; H to 1 Al and 2 Ti; H to 1 Al (×2)"}}, "at_the_top": {"bonds_to_the_slab_Å": {"Ti1–Ti(s)": [2.73], "Ti1–Al(s)": [2.83, 2.85, 2.87, 2.98], "N6–Al(s)": [2.0], "N15–Al(s)": [1.99], "Cl20–Al(s)": [2.42], "Cl21–Al(s)": [2.55], "Al22–Al(s)": [2.71, 2.81], "Al22–Ti(s)": [2.86], "H23–Ti(s)": [1.78], "H23–Al(s)": [1.81, 1.92], "H25–Al(s)": [1.72]}, "own_bonds_Å": {"Ti1–N6": 2.23, "C2–N6": 1.48, "N6–C7": 1.49, "Ti1–N15": 2.18, "C11–N15": 1.48, "N15–C16": 1.48, "Ti1–Cl20": 2.41, "Cl21–Al22": 2.4, "Al22–H23": 1.82, "Al22–H24": 1.6, "Al22–H25": 1.75}, "bader_charge_e": -2.73, "bader_charges_e": {"Ti1": 1.21, "C2": 0.29, "N6": -1.35, "C7": 0.29, "C11": 0.28, "N15": -1.35, "C16": 0.3, "Cl20": -0.75, "Cl21": -0.84, "Al22": 1.74}, "work_function_eV": {"clean": 4.27, "with_it": 4.09}, "d_band_centre_of_the_bonded_atoms_when_clean_eV": 1.13, "largest_move_of_a_slab_atom_Å": 0.25, "wavenumbers_cm-1": "57i 63 77 88 111 117 120 141 145 160 165 180 188 202 220 225 232 235 245 263 265 269 289 299 316 340 390 409 416 491 494 534 640 715 880 886 1007 1016 1064 1068 1085 1086 1118 1121 1135 1192 1196 1234 1382 1383 1391 1409 1414 1414 1421 1433 1435 1436 1446 1450 1451 1611 1806 2837 2856 2898 2899 2920 2927 2945 2950 3013 3029 3034 3067", "structure_Å": "Ti1 0.00 0.00 1.56; C2 2.88 -0.66 2.59; H3 2.72 -1.54 1.96; H4 2.62 -0.93 3.63; H5 3.97 -0.42 2.57; N6 2.10 0.50 2.13; C7 2.52 1.63 3.00; H8 2.26 2.60 2.56; H9 3.61 1.60 3.13; H10 2.06 1.56 4.00; C11 -2.61 1.06 2.65; H12 -2.23 1.27 3.67; H13 -3.72 1.03 2.72; H14 -2.35 1.89 1.99; N15 -2.09 -0.22 2.14; C16 -2.60 -1.29 3.02; H17 -3.70 -1.19 3.11; H18 -2.16 -1.24 4.03; H19 -2.39 -2.28 2.60; Cl20 0.25 -2.22 2.45; Cl21 -0.05 3.32 2.49; Al22 -0.66 5.44 1.54; H23 -0.66 4.23 0.18; H24 -0.52 6.42 2.80; H25 -2.26 4.74 1.67; Ti(s) -0.11 0.12 -1.17; Al(s) 2.31 0.97 0.20; Al(s) -2.46 -0.62 0.22; Al(s) 0.05 2.57 0.05; Al(s) -0.17 -2.40 0.08; Ti(s) -0.02 5.11 -1.23; Al(s) 0.09 7.65 -0.02; Al(s) -2.58 4.26 0.05"}}, "notes": ["Whatever has over nine atoms other than H is in a wider cell than the rest. Each energy is taken against its own cell's clean slab.", "Past the top further bonds part, to give Ti(N(CH3)2)2Cl* + AlH2Cl* + H*, so the path doesn't end at the equation's products, and any backward rate follows only from detailed balance."], "doubts": ["Some of these results are doubtful; see the notes after them."], "notes_on_the_results": {"doubts": ["AlH3Cl* is 0.11 eV higher in rev-vdW-DF2 in the lowest pose found with no bond past the usual limit."]}, "run_times": ["a search for a fragment's poses with the learned potential PET-MAD (133 atoms): 1,785 s on 16 vCPUs (AMD EPYC).", "a search for a step's saddles with the learned potential PET-MAD (137 atoms): 4,677 s on 16 vCPUs (Intel Xeon).", "rev-vdW-DF2 search for a saddle and its ends in our DFT code, with the learned potential PET-MAD choosing the steps, 2 runs (137 atoms): 1,242 to 3,686 s each on 16 vCPUs (AMD EPYC, Intel Xeon).", "rev-vdW-DF2 relaxation of a slab in our DFT code (112 atoms): 58 s on 16 vCPUs (AMD EPYC).", "rev-vdW-DF2 single point on a slab in our DFT code, with a search for lower electronic states, 3 runs (112 to 137 atoms): 33 to 1,088 s each on 16 vCPUs (AMD EPYC, Intel Xeon).", "r²SCAN+rVV10 single point on a slab in our DFT code, with a search for lower electronic states, 2 runs (112 to 137 atoms): 116 to 517 s each on 16 vCPUs (AMD EPYC, Intel Xeon).", "optB88-vdW single point on a slab in our DFT code, with a search for lower electronic states, 2 runs (112 to 137 atoms): 92 to 115 s each on 16 vCPUs (Intel Xeon).", "RPBE single point on a slab in our DFT code, with a search for lower electronic states, 2 runs (112 to 137 atoms): 26 to 131 s each on 16 vCPUs (AMD EPYC, Intel Xeon).", "searches for saddles and their ends with a learned potential, and not DFT (137 atoms): 29 s on one shared H100.", "rev-vdW-DF2 force constants of an adsorbate by finite differences in our DFT code, 5 runs (137 atoms): 753 to 1,166 s each on 16 vCPUs (AMD EPYC)."]}